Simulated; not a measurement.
{"formula": "Cs2PdPo2", "space_group": "Immm", "property": "spin–orbit splittings at the band edges", "method": {"name": "r²SCAN with spin–orbit coupling", "program": "dft", "known_error": "In our tests on 11 semiconductors with no atom heavier than tellurium, r²SCAN's split-off energies were typically 5% under the measured ones (in Carrier and Wei, arXiv:cond-mat/0403409), while its gaps are usually too narrow, and its spin splittings have had only one test against measurement (Sakano et al., arXiv:1205.3005)."}, "notes": ["The bands, and so the gap, were made self-consistent with spin–orbit coupling, with no atom moved.", "The crystal has an inversion, which with time reversal keeps every level twofold, so no band's spins are split.", "Coordinates of k are in the reciprocal axes of the conventional cell.", "The remaining notes are on the crystal's structure and ground state.", "Nearly all the compounds of Po from which the hull is built are copies of like elements' compounds, so a missing competing phase is likelier than usual.", "Without spin–orbit coupling, the gap in r²SCAN+rVV10 of a compound of Pb, Bi or Po can be far wider than the real one, as it is in PbTe and Bi₂Te₃.", "With spin–orbit coupling a gap in r²SCAN+rVV10 is usually too narrow, so it needn't be nearer the real one than the gap without."], "caution": "Some of these results are doubtful; see the notes after them.", "structure": {"cell": {"a": 4.159, "b": 8.468, "c": 11.422}, "sites": [["Cs", "4i", 0, 0, 0.2987], ["Pd", "2b", 0, 0.5, 0.5], ["Po", "4g", 0, 0.2129, 0]], "relaxed_in": "r²SCAN+rVV10", "starting_structure": "a guess, made by putting other elements into another crystal's structure, with its cell estimated from like compounds, by learned potentials and a fit to DFT's volumes"}, "values": {"r²SCAN_gap_without_the_coupling_eV": 0.62, "r²SCAN_gap_with_the_coupling_eV": 0.15, "valence_top_at": "Γ", "conduction_bottom_at": "near k = (0.28, 0.51, 0)", "valence_spin_splitting_meV": 0, "valence_spin_splitting_coefficient_α_eV_Å": 0, "conduction_spin_splitting_meV": 0, "conduction_spin_splitting_coefficient_α_eV_Å": 0}, "ground_state": {"method": "r²SCAN+rVV10", "program": "dft", "energy_above_hull_meV_per_atom": 0, "magnetic_order": "none"}, "notes_on_the_results": {"notes": ["In so narrow a gap the coupling may have inverted the bands, which this calculation doesn't check.", "Without the coupling, the valence edge at Γ has three levels within 486 meV. With it, the second pair of levels there lies 739 meV lower than the first, and the third 1.07 eV lower. The closest fit to one threefold level has a split-off energy of 841 meV, with the reverse of the coupling's sign in p orbitals. That doesn't count as a value, since levels so far apart may be unrelated, and fit by chance.", "Without the coupling, the conduction edge isn't a threefold level that lies clear of the other bands, so it gets no split-off energy."]}, "run_times": {"this_property": ["r²SCAN single point, 2 runs (5 atoms): 9 s (48 k-points) and 19 s (288 k-points) on 4 vCPUs (Intel Xeon).", "r²SCAN single point with band energies, 3 runs (5 atoms, 135 k-points): from 13 s (bands at 15 k-points) to 27 s (bands at 115 k-points) on 4 vCPUs (Intel Xeon), summing to 58 s.", "r²SCAN+SOC single point with band energies (5 atoms, 80 k-points, with a search for the band edges over many further k-points): 2.4 min on 16 vCPUs (Intel Xeon).", "Together these used 44 vCPU-minutes."]}}